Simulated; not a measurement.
{"film": "amorphous TeO₂", "guest": "Ge", "charge": "+2", "method": "Plane-wave PAW DFT in our DFT code, at Γ, in fixed periodic cells with one added atom of the guest. Many starts were proposed by a learned potential, and r²SCAN found every structure here, with a cutoff of 330 eV, coarse grids and a held total spin. Energies are single points at those structures, with a free spin and the program's search for lower electronic states, in r²SCAN, r²SCAN+rVV10 and PBEsol at 570 eV, and in HSE06 and DD-PBE0 at 510 eV. (The cutoffs are smooth, and the program's warnings quote their upper ends, 10% higher.) Another method may prefer another site, spin or path than r²SCAN's. DD-PBE0 is PBE0 with 1/ε∞ of exact exchange, here 0.22. A full shell with a wide gap was tested for a magnetic state only in r²SCAN. There is no spin–orbit coupling, and no thermal or zero-point term. A cell's highest filled and lowest empty Kohn–Sham levels are given where they lie at the guest, shifted for its images, which can put them outside the gap.", "cells": "The film is modelled by 6 periodic cells, with no surface, which were chosen from 8 for a low energy and a wide gap. First the learned potential PET-MAD-S 1.6 quenched them from the melt at a median rate of about 50 K/ps, with springs to keep hot anions from pairing. r²SCAN, in an earlier build of our DFT code, then aged each by keeping whichever of over 100 local disturbances lowered it, and r²SCAN+rVV10 relaxed it to zero stress. This record uses 2 of them.", "check_against_measurements": "This film and charge haven't been checked. In the method's main check, which it missed, singly charged ions' barriers in SiO₂ and As₂Se₃ were about a quarter too low. Six looser comparisons were from 56% too low to 31% too high, and four disputed or doubtful measurements were missed by factors of 2 to 9.", "known_errors": "Cells' barriers scatter by a median 21% of their mean. A missed chain leaves a barrier too high, and a missed site too low. Searched twice as hard from another seed, 11 barriers under 2.8 eV moved by a mean of 7% (37% at worst). Higher ones are usually too high: 11 moved by a mean of 12% (39% at worst), mostly downwards. The RPA, at r²SCAN's structures, differed from 113 full shells' barriers by a mean of 4%, and VASP's r²SCAN from 14 barriers by 1%. In cells four times as large, 9 barriers at charge +1 moved by a mean of 1.4%, and 3 other saddles weren't found again. Real films have rarer and deeper traps, and other defects, than a few small cells do.", "film_alone": {"atoms_in_a_cell": {"O": 68, "Te": 34}, "density_g_per_cm3": 5.61, "r²SCAN_permittivity_at_Γ_as_a_median_of_three_cells": {"static": 24.56, "optical": 4.49}, "gap_at_Γ_eV": {"r²SCAN": 3.12, "r²SCAN+rVV10": 3.09, "PBEsol": 2.74, "HSE06": 3.91, "DD-PBE0": 4.42}}, "definitions": "A cell's barrier is the highest top on the lowest chain of hops found that takes the guest from its lowest site to a site at least 10 Å away, and counts from the lowest site. The search, in r²SCAN, pulled the guest from the low sites in many directions, ran elastic bands between some of them, converged the saddles that mattered, and relaxed to both sides of each. The other methods were run only at the first site and r²SCAN's one or two highest tops, so they can miss their own highest. It's that atom's own barrier, with no field and no other defect. The charge is the whole cell's, and the barrier has no correction for its images. The film's strain energy is that of its atoms as they stand, with the guest taken away, over the untouched film. Its lasting change compares the last site with the first, each emptied and relaxed. Two of the film's atoms count as bonded up to 0.33 Å over their covalent radii's sum, unless both are Si, Ge, B or P and they share two or more N, O or C neighbours. A bond is listed as broken or made only if their distance also changes by over 0.5 Å, and a metal's contacts with metals, Si or Ge aren't listed.", "this_charge's_mean_energy_over_the_stablest_at_mid-gap_eV": {"r²SCAN": 0.55, "HSE06": 0.93}, "methods_spread_percent_of_r²SCAN's": 15, "methods_agree_on_the_cells'_order": true, "by_cell": {"cell 1": {"search": "16 paths that a learned potential proposed, 606 pulls (264 of them drawing together atoms of the film that had lost a bond) and 10 bands met 306 sites and 79 converged saddles, in 29,405 force calls, of which the last 4,008 gained little or nothing. It had gone on from a lower site that was found after it first ended.", "r²SCAN": {"lowest_site": {"film's_bonds_changed": {"broken": {"Te–O": 26}, "made": {"Te–O": 24}}, "neighbours_Å": "O 1.78, O 1.84, O 1.85, O 2.13, Te 2.59", "guest's_Bader_charge_e": 1.98, "cell's_moment_μB": 0, "film's_strain_energy_eV": 6.01, "atoms_within_3.6_Å_of_the_guest_xyz": "O 0.70 -0.15 1.63; O 1.23 1.23 -0.60; O -1.29 1.31 0.26; O 1.64 -1.25 -0.53; O -1.98 -0.94 1.38; Te -1.38 -1.65 -1.45; Te 2.90 0.29 -0.59; O -0.40 -2.98 -0.14; O -1.58 -0.13 -2.77; Te -2.78 0.74 1.41; Te -0.10 -0.53 3.34"}, "highest_top": {"distance_from_the_lowest_site_Å": 4.1, "film's_bonds_changed_since_then": {"broken": {"Te–O": 4}, "made": {"Te–O": 7}}, "neighbours_Å": "O 1.84, O 1.89, O 2.26, O 2.38", "guest's_Bader_charge_e": 1.37, "cell's_moment_μB": 0, "highest_filled_level": {"over_the_film's_valence_edge_eV": 0.22, "share_on_the_guest": 0.29}, "film's_strain_energy_eV": 4.57, "atoms_within_3.6_Å_of_the_guest_xyz": "O -0.78 -1.42 0.89; O 0.93 -1.21 -1.11; O 1.67 -0.55 1.42; O -1.98 -0.12 -1.30; Te -2.41 1.35 -0.22; O -0.52 0.65 2.75; O 0.29 0.71 -2.81; Te 1.98 -2.34 0.77; Te 1.91 -0.56 -2.63; Te -1.87 -1.36 2.45; O -3.22 0.08 1.19; O 1.94 1.91 2.13; O 1.48 3.13 -0.07; Te 3.07 1.54 0.51; Te 1.22 0.50 3.33"}, "hops": [{"top_eV": 2.56, "neighbours_at_the_top_Å": "O 1.86, O 1.86, O 2.02", "next_site_eV": 1.32, "neighbours_there_Å": "O 1.85, O 1.86, O 2.02, Te 3.04", "guest_moves_Å": 2.3, "film's_largest_move_Å": 1.3, "lesser_sites_passed": 3}, {"top_eV": 2.12, "top_is": "the highest point of a pull or a band, as no saddle converged", "neighbours_at_the_top_Å": "O 1.84, O 1.85, O 2.03, Te 3.01", "next_site_eV": 1.31, "neighbours_there_Å": "O 1.84, O 1.88, O 2.03, Te 3.09", "guest_moves_Å": 0.2, "film's_largest_move_Å": 1.0}, {"top_eV": 2.61, "neighbours_at_the_top_Å": "O 1.84, O 1.89, O 2.26, O 2.38", "next_site_eV": 1.86, "neighbours_there_Å": "O 1.91, O 1.91, O 1.95", "guest_moves_Å": 3.6, "film's_largest_move_Å": 1.5, "lesser_sites_passed": 2}, {"top_eV": 2.4, "neighbours_at_the_top_Å": "O 1.83, O 1.91, Te 2.98", "next_site_eV": 1.71, "neighbours_there_Å": "O 1.87, O 1.88, O 2.02", "guest_moves_Å": 1.5, "film's_largest_move_Å": 1.1, "lesser_sites_passed": 4}, {"top_eV": 2.11, "neighbours_at_the_top_Å": "O 1.80, O 1.92", "next_site_eV": 0.93, "neighbours_there_Å": "O 1.84, O 1.87, O 1.94, Te 3.08", "guest_moves_Å": 2.4, "film's_largest_move_Å": 0.8}, {"top_eV": 1.99, "neighbours_at_the_top_Å": "O 1.80, O 1.88, O 2.40, Te 2.88, Te 3.08", "next_site_eV": 1.5, "neighbours_there_Å": "O 1.81, O 1.86, O 2.00, Te 2.87", "guest_moves_Å": 3.4, "film's_largest_move_Å": 0.9, "lesser_sites_passed": 2}], "film's_bonds_changed_at_the_end": {"broken": {"Te–O": 4}, "made": {"Te–O": 4}}, "lasting_change_in_the_film_eV": 0.27}}, "cell 2": {"search": "3 paths that a learned potential proposed, 273 pulls (94 of them drawing together atoms of the film that had lost a bond) and 6 bands met 136 sites and 28 converged saddles, in 10,821 force calls, of which the last 3,845 gained little or nothing.", "r²SCAN": {"lowest_site": {"film's_bonds_changed": {"broken": {"Te–O": 1}, "made": {"Te–O": 1}}, "neighbours_Å": "O 1.89, O 1.90, O 1.92", "guest's_Bader_charge_e": 1.35, "cell's_moment_μB": 0, "film's_strain_energy_eV": 2.87, "atoms_within_3.6_Å_of_the_guest_xyz": "O -0.12 -1.45 1.20; O 1.50 0.33 1.12; O 0.92 -1.05 -1.32; Te 1.50 -1.46 2.41; Te 2.89 1.56 0.21; O -1.66 1.25 -2.73; Te -1.68 -0.89 -2.91; Te 2.42 -0.86 -2.47; O 3.48 0.18 -0.87"}, "highest_top": {"distance_from_the_lowest_site_Å": 7.3, "film's_bonds_changed_since_then": {"broken": {"Te–O": 2}, "made": {"Te–O": 2}}, "neighbours_Å": "O 1.85, O 1.99, O 2.31, Te 3.05, Te 3.05", "guest's_Bader_charge_e": 1.38, "cell's_moment_μB": 0, "highest_filled_level": {"over_the_film's_valence_edge_eV": -0.22, "share_on_the_guest": 0.22}, "film's_strain_energy_eV": 2.31, "atoms_within_3.6_Å_of_the_guest_xyz": "O 0.66 1.25 1.19; O -1.86 0.62 0.33; O 1.25 -1.45 1.29; O -0.69 1.62 -1.81; O 0.38 -2.15 -1.91; Te 2.15 0.01 -2.17; Te -1.24 -2.59 -1.05; O 3.05 0.85 0.19; Te -2.52 2.03 -0.74; Te 0.95 -1.17 3.11; Te 2.32 2.28 1.33; Te -0.82 2.60 2.33"}, "hops": [{"top_eV": 1.61, "neighbours_at_the_top_Å": "O 1.75, O 1.83, Te 3.04, Te 3.07", "next_site_eV": 1.0, "neighbours_there_Å": "O 1.83, O 1.85, O 1.89, Te 2.79", "guest_moves_Å": 4.1, "film's_largest_move_Å": 1.6, "lesser_sites_passed": 4}, {"top_eV": 1.57, "neighbours_at_the_top_Å": "O 1.84, O 1.84, O 2.46", "next_site_eV": 0.86, "neighbours_there_Å": "O 1.88, O 1.88, O 1.91, O 2.43, Te 2.87", "guest_moves_Å": 0.6, "film's_largest_move_Å": 1.4}, {"top_eV": 1.61, "neighbours_at_the_top_Å": "O 1.78, O 1.99", "next_site_eV": 1.23, "neighbours_there_Å": "O 1.81, O 1.96, O 2.02", "guest_moves_Å": 2.1, "film's_largest_move_Å": 1.2}, {"top_eV": 1.63, "neighbours_at_the_top_Å": "O 1.85, O 1.99, O 2.31, Te 3.05, Te 3.05", "next_site_eV": 0.99, "neighbours_there_Å": "O 1.87, O 1.90, O 1.90, Te 2.97", "guest_moves_Å": 2.3, "film's_largest_move_Å": 1.5, "lesser_sites_passed": 1}, {"top_eV": 1.4, "neighbours_at_the_top_Å": "O 1.89, O 1.90, O 2.41", "next_site_eV": 0.8, "neighbours_there_Å": "O 1.87, O 1.93, O 1.93", "guest_moves_Å": 0.8, "film's_largest_move_Å": 1.2, "lesser_sites_passed": 1}, {"top_eV": 1.6, "neighbours_at_the_top_Å": "O 1.81, O 1.87, Te 3.17", "next_site_eV": 0.73, "neighbours_there_Å": "O 1.83, O 1.89, O 1.95, Te 2.81", "guest_moves_Å": 2.8, "film's_largest_move_Å": 1.6, "lesser_sites_passed": 3}], "film's_bonds_changed_at_the_end": {"broken": {"Te–O": 2}, "made": {"Te–O": 4}}, "lasting_change_in_the_film_eV": 0.0}}}, "run_times": ["further relaxations at one charge, in r²SCAN at the searches' cutoff, in our DFT code, 2 runs (103 atoms): 83 to 89 s each on one H100.", "a stretch of the search for hops, in r²SCAN at the searches' cutoff, in our DFT code, 6 runs (103 atoms): 320 to 1,579 s each on one H100.", "searches for saddles and their ends with a learned potential, and not DFT, 6 runs (103 atoms): 246 to 556 s each on one shared H100.", "saddles from proposed paths, in r²SCAN at the searches' cutoff, in our DFT code, 3 runs (103 atoms): 90 to 214 s each on one H100.", "relaxations of the film with the guest taken out, in r²SCAN at the searches' cutoff, in our DFT code, 3 runs (102 atoms): 690 to 1,225 s each on 4 vCPUs (AMD EPYC 9755).", "single points in r²SCAN, with the search for lower states, in our DFT code, 9 runs (102 to 103 atoms): 63 to 661 s each on 8 vCPUs (AMD EPYC 9755).", "single points in r²SCAN, then r²SCAN+rVV10, then PBEsol, with the search for lower states, in our DFT code, 6 runs (103 atoms): 112 to 162 s each on 8 vCPUs (AMD EPYC 9755).", "single points in HSE06, then DD-PBE0, with the search for lower states, in our DFT code, 6 runs (103 atoms): 15 to 25 s each on one H100."]}